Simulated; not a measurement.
{"formula": "Na2Ca(SO4)2", "space_group": "C2/c", "property": "dielectric response", "method": {"name": "r²SCAN perturbation theory, at 0 K", "program": "dft", "known_error": "In our tests against measurements, in r²SCAN, electronic permittivities of main-group and closed-shell compounds were typically 4% too high (65 crystals), and static ones under 20 were 4% off (85, mostly measured at room temperature)."}, "notes": ["The indices and the reflectance, at normal incidence, hold well below the gap and above the vibrations, and the polarisability is by Clausius and Mossotti's relation. A single permittivity is a mean over directions, and the single index and the reflectance follow from the mean electronic permittivity. The principal indices are listed lowest first, and the birefringence is their spread.", "Tensors have x along a and y in the plane of a and b, and a Born tensor is that of the atom at its site's listed position, with a row for each direction of the field. An element's sites are numbered in the structure's order.", "The listed frequencies are harmonic, at Γ and transverse, with each degenerate set given once. Stability away from Γ wasn't calculated.", "The remaining notes are on the crystal's structure and ground state.", "The gap in r²SCAN is typically 20 to 30% too narrow, by our tests."], "values": {"static_permittivity": 7.14, "electronic_permittivity": 2.37, "ionic_permittivity": 4.77, "refractive_index": 1.54, "principal_refractive_indices": [1.523, 1.55, 1.55], "birefringence": 0.027, "reflectance_below_the_gap": 0.045, "electronic_polarisability_Å3_per_formula_unit": 12.3, "static_permittivity_tensor": [[7.35, 0, -0.76], [0, 6.57, 0], [-0.76, 0, 7.51]], "electronic_permittivity_tensor": [[2.4, 0, -0.01], [0, 2.4, 0], [-0.01, 0, 2.32]], "born_charges_e": [{"site": "Na", "mean": 1.12, "tensor": [[1.06, -0.05, -0.02], [-0.07, 1.17, -0.15], [0, -0.06, 1.13]]}, {"site": "Ca", "mean": 2.51, "tensor": [[2.66, 0, 0.12], [0, 2.53, 0], [0.07, 0, 2.34]]}, {"site": "S", "mean": 3.36, "tensor": [[3.51, -0.15, -0.15], [-0.33, 3.43, 0.06], [-0.09, -0.15, 3.15]]}, {"site": "O1", "mean": -1.36, "tensor": [[-1.17, -0.3, -0.07], [-0.33, -1.87, -0.33], [-0.09, -0.26, -1.03]]}, {"site": "O2", "mean": -1.47, "tensor": [[-1.09, 0.23, -0.03], [0.25, -1.58, 0.53], [-0.06, 0.61, -1.76]]}, {"site": "O3", "mean": -1.48, "tensor": [[-2.3, 0.36, -0.23], [0.45, -1.17, 0.08], [-0.21, 0.08, -0.98]]}, {"site": "O4", "mean": -1.43, "tensor": [[-1.34, 0.32, 0.44], [0.33, -1.26, -0.26], [0.41, -0.22, -1.68]]}], "infrared_active_frequencies_cm-1": [78, 98, 111, 112, 124, 131, 139, 139, 155, 158, 162, 179, 190, 220, 230, 235, 271, 281, 443, 448, 470, 489, 592, 597, 618, 625, 635, 639, 989, 991, 1077, 1099, 1123, 1126, 1148, 1153], "permittivity_that_each_adds": [0.32, 0.05, 0.25, 0.06, 0.09, 0.86, 0.8, 0.24, 0.01, 0.03, 0.14, 0.06, 0.2, 0.1, 0.21, 0.12, 0.39, 0.32, 0.0, 0.0, 0.0, 0.0, 0.04, 0.01, 0.04, 0.04, 0.01, 0.0, 0.0, 0.0, 0.13, 0.02, 0.1, 0.12, 0.01, 0.0], "other_optical_frequencies_cm-1": [77, 94, 101, 102, 113, 123, 130, 134, 134, 136, 145, 158, 170, 192, 196, 199, 207, 226, 234, 270, 287, 436, 442, 466, 482, 605, 611, 626, 626, 637, 641, 992, 994, 1098, 1119, 1139, 1152, 1152, 1165], "highest_polar_longitudinal_frequency_cm-1": 1222}, "measured": ["Measured: refractive index 1.535 (glauberite, single crystal, at 589 nm, optically anisotropic).", "Measured: size of the birefringence 0.021 (glauberite, single crystal, at 589 nm)."], "structure": {"cell": {"a": 10.04, "b": 8.278, "c": 8.473, "beta": 111.32}, "sites": [["Na", "8f", 0.1402, 0.0526, 0.4353], ["Ca", "4e", 0, 0.5604, 0.25], ["S", "8f", 0.1852, 0.285, 0.1891], ["O", "8f", 0.1134, 0.128, 0.1331], ["O", "8f", 0.1241, 0.4139, 0.0615], ["O", "8f", 0.1597, 0.2278, 0.7748], ["O", "8f", 0.1616, 0.3354, 0.3455]], "relaxed_in": "r²SCAN", "starting_structure": "a measured one from the Crystallography Open Database"}, "ground_state": {"method": "r²SCAN", "program": "dft", "energy_above_hull_meV_per_atom": 0, "magnetic_order": "none"}, "notes_on_the_results": {"notes": ["Of the 4.77 that the ions add to the mean permittivity, 0.86 comes from the vibration at 131 cm⁻¹ (kinetic energy 49% Ca, 31% O and 15% Na), 0.80 from that at 139 cm⁻¹ (49% O and 39% Na) and 0.39 from that at 271 cm⁻¹ (58% Ca and 37% O). The lowest vibration that adds 0.1 or more is at 78 cm⁻¹ (57% O and 37% Na), and adds 0.32. The polar vibrations' mean frequency, weighted by what each adds and taken over inverse squares, is 146 cm⁻¹.", "The lowest optical vibration's kinetic energy is 43% O, 30% Na and 20% S, and the highest one's 55% O and 45% S.", "The structure's symmetry forbids piezoelectricity."]}, "run_times": {"this_property": ["r²SCAN DFPT Γ-point phonons, permittivity and Born charges with their ground state (26 atoms, 32 k-points, further k-points of its own for the field's response): 80 s on 16 vCPUs (AMD EPYC)."]}}